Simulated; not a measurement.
{"material": "Os(0001) on Nb₂O₅(110) (B-type pentoxide structure)", "family": "metal films on oxides and halides", "design": {"metal": "Os(0001)", "substrate": "Nb2O5(110)"}, "interface": "Os(0001) on Nb₂O₅(110) (B-type pentoxide structure)", "metal_structure": "hcp", "model": "A clean film on a clean face, at 0 K. It is strained to a common cell with at least six of its atoms to a layer, and never to a smaller one or a multiple of that, even where the two lattices match, so it usually meets the face at many different sites. The work of adhesion is the work to part them, or twice the metal's surface energy if that is less. The contact angle follows from it by the Young–Dupré equation.", "method": "r²SCAN+rVV10 with PAW at 450 eV, in the DFT code. The learned potential PET-MAD searched for the face's reconstruction and the film's placing, and DFT relaxed the lowest that it found, with the ceramic's lower half held and the film's outer layers rigid. There is no dipole correction. Each material's crystal and surface energy, and an insulator's band edges, were calculated once beforehand, and aren't among this design's timed runs.", "check_against_measurements": {"summary": "The work of adhesion was compared with published wetting, mostly read at second hand (Harding 1970, Ogino 1973, Li 1992, Gladkikh 2015, and others). Nearly all is of liquid drops, whose works were divided by 0.78, the median ratio of the liquids' measured tensions to the calculated surface energies. On 46 pairs, changes were 0.73 J/m² off, against 0.84 for predicting none, but changes of substrate alone were no better than predicting none, and Fe, Co and Ni on silica came out about 1 J/m² too low. So the least change is supported only for a change of metal. A single contact angle, fitted to all pairs, does better, at 0.60. Pairs that reacted in the laboratory were left out, though some are allowed here, such as Ti on MgO. The angle was not scored, and the height and the barrier are unchecked. Three pairs that were found later, on Y₂O₃ and BaTiO₃, were missed by 0.4 to 0.6 J/m², and leave those figures nearly as they are. Only 16 of the listed crystals were compared, so the rest are unchecked, as are films of Sb, Bi and compounds.", "properties": {"work of adhesion": {"bar": "missed, with an error in a change of 0.73 J/m² where at most 0.45 was allowed, and 73% of signs right where 80% were needed", "least_change_taken_as_resolved": "0.8 J/m²"}}, "failed": {"a work of adhesion's change between two substrates": "an error in a change of 0.68 J/m², against a bar of 0.45 and 0.60 for predicting no change"}}, "known_limit": "The work to part is the strained film's, while the metal's surface energy is the unstrained one. The contact angle, the cap on the work of adhesion and any interface energy therefore mix the two, and may be biased where the strain changes the film's area by over 5%, as it does in this cell. The size of that bias wasn't calculated.", "warnings": ["There is no Hubbard U, and no spin unless the metal is a magnet, so electrons that pass to the oxide's cations are poorly described."], "work_of_adhesion_J_per_m2": 1.34, "work_to_part_J_per_m2": 1.34, "work_to_part_before_sides_relax_J_per_m2": 1.88, "work_to_part_by_PET_MAD_J_per_m2": 0.95, "given_back_as_sides_relax_J_per_m2": {"film": 0.11, "ceramic": 0.43}, "contact_angle_degrees": 129, "metal_surface_energy_J_per_m2": 3.64, "ceramic_surface_energy_mean_of_both_faces_J_per_m2": 1.24, "first_layer_above_highest_ceramic_atom_angstrom": 2.13, "first_layer_to_nearest_ceramic_atom": {"Os–O": {"least_angstrom": 2.09, "mean_angstrom": 2.83, "film_atoms": 6, "film_atoms_near_the_least": 2, "near_means_within_angstrom": 0.35}, "Os–Nb": {"least_angstrom": 2.83, "mean_angstrom": 3.42, "film_atoms": 6, "film_atoms_near_the_least": 3, "near_means_within_angstrom": 0.35}}, "in_the_top_angstrom_of_a_cell_of_the_bare_face": "2 O and 1 Nb", "area_angstrom2": 36.8, "film_principal_strains": [0.0206, -0.0694], "angle_as_laid_between_film_shortest_in_plane_bond_and_face_shortest_repeat_degrees": 0.0, "k_mesh": [5, 4, 1], "electron_barrier_with_HSE06_edges_eV": 1.29, "ceramic_HSE06_gap_on_its_mesh_eV": 4.18, "barrier_range_over_the_middle_atoms_eV": 0.72, "barrier_definition": "The bulk's HSE06 conduction edge, lined up on the electrostatic potential at the slab's middle atoms, less the slab's r²SCAN+rVV10 Fermi level. The range is the span of those atoms' line-ups. That span is between single sites of a thin, relaxed slab, and isn't the mean's error. In 173 test designs the innermost atoms alone moved the mean by at most about 0.25 eV.", "bulk_HSE06_and_r2SCAN_edges_seconds_on_16_CPUs": 34, "crystals": ["Nb₂O₅ is indexed in C2/c, with a = 12.775 Å, b = 4.868 Å, c = 5.549 Å, β = 105.1°, as DFT relaxed it. It started from the Crystallography Open Database's entry 1528678, which PET-MAD relaxed first."], "structure_relaxed_by_PET_MAD": {"cell_angstrom": [[5.549, 0.0, 0.0], [-1.66, 6.631, 0.0], [0.0, 0.0, 28.088]], "elements": ["O", "Nb", "O", "O", "O", "Nb", "O", "O", "Nb", "O", "O", "O", "Nb", "O", "O", "Nb", "O", "O", "O", "Nb", "O", "O", "Nb", "O", "O", "O", "Nb", "O", "Os", "Os", "Os", "Os", "Os", "Os", "Os", "Os", "Os", "Os", "Os", "Os", "Os", "Os", "Os", "Os", "Os", "Os", "Os", "Os", "Os", "Os", "Os", "Os"], "positions_angstrom": [[-0.349, 4.59, 5.5], [0.198, 2.82, 6.123], [0.238, 0.98, 5.635], [2.701, 0.565, 6.574], [1.877, 3.055, 6.653], [-0.657, 6.073, 6.728], [4.564, 2.692, 7.504], [3.436, 5.454, 7.614], [2.927, 1.779, 7.975], [0.596, 5.135, 8.11], [1.062, 0.92, 8.455], [3.86, 0.566, 9.093], [2.033, 5.09, 9.238], [2.501, 3.235, 9.247], [-0.219, 2.92, 10.303], [0.116, 1.126, 10.163], [3.903, 5.542, 10.309], [1.174, 5.251, 10.995], [1.656, 1.083, 11.225], [-0.729, 4.432, 11.525], [4.413, 0.773, 11.76], [3.327, 3.486, 12.254], [2.824, 0.191, 12.459], [0.485, 3.233, 12.969], [-0.489, 5.664, 12.89], [2.03, 5.475, 13.847], [2.095, 3.51, 13.664], [2.464, 1.418, 13.922], [1.987, 5.584, 15.964], [4.766, 5.626, 16.068], [3.289, 7.817, 16.116], [1.884, 10.042, 16.121], [6.068, 7.856, 15.972], [4.487, 10.027, 16.124], [3.367, 4.932, 18.199], [6.148, 4.922, 18.197], [4.693, 7.132, 18.194], [3.186, 9.322, 18.296], [1.869, 7.118, 18.167], [5.966, 9.335, 18.194], [1.96, 5.634, 20.432], [4.734, 5.634, 20.432], [3.256, 7.844, 20.432], [1.778, 10.054, 20.432], [6.03, 7.844, 20.432], [4.552, 10.054, 20.432], [3.378, 4.897, 22.588], [6.152, 4.897, 22.588], [4.674, 7.107, 22.588], [3.196, 9.318, 22.588], [1.899, 7.107, 22.588], [5.97, 9.318, 22.588]]}, "structure_relaxed_by_DFT": {"cell_angstrom": [[5.549, 0.0, 0.0], [-1.66, 6.631, 0.0], [0.0, 0.0, 28.088]], "elements": ["O", "Nb", "O", "O", "O", "Nb", "O", "O", "Nb", "O", "O", "O", "Nb", "O", "O", "Nb", "O", "O", "O", "Nb", "O", "O", "Nb", "O", "O", "O", "Nb", "O", "Os", "Os", "Os", "Os", "Os", "Os", "Os", "Os", "Os", "Os", "Os", "Os", "Os", "Os", "Os", "Os", "Os", "Os", "Os", "Os", "Os", "Os", "Os", "Os"], "positions_angstrom": [[-0.349, 4.59, 5.5], [0.198, 2.82, 6.123], [0.238, 0.98, 5.635], [2.701, 0.565, 6.574], [1.877, 3.055, 6.653], [-0.657, 6.073, 6.728], [4.564, 2.692, 7.504], [3.436, 5.454, 7.614], [2.927, 1.779, 7.975], [0.596, 5.135, 8.11], [1.062, 0.92, 8.455], [3.86, 0.566, 9.093], [2.033, 5.09, 9.238], [2.501, 3.235, 9.247], [-0.209, 2.932, 10.259], [0.118, 1.13, 10.172], [3.896, 5.54, 10.294], [1.174, 5.251, 10.967], [1.651, 1.074, 11.208], [-0.735, 4.416, 11.519], [4.397, 0.793, 11.724], [3.334, 3.472, 12.212], [2.834, 0.169, 12.466], [0.455, 3.247, 12.92], [-0.503, 5.679, 12.866], [2.025, 5.478, 13.764], [2.075, 3.496, 13.611], [2.431, 1.424, 13.864], [1.956, 5.594, 15.914], [4.723, 5.639, 16.004], [3.265, 7.819, 16.057], [1.853, 10.044, 16.045], [6.025, 7.872, 15.927], [4.426, 10.049, 16.043], [3.341, 4.919, 18.113], [6.12, 4.921, 18.127], [4.652, 7.128, 18.13], [3.16, 9.327, 18.192], [1.858, 7.121, 18.107], [5.939, 9.338, 18.138], [1.94, 5.623, 20.321], [4.714, 5.623, 20.321], [3.236, 7.833, 20.321], [1.758, 10.044, 20.321], [6.011, 7.833, 20.321], [4.532, 10.044, 20.321], [3.358, 4.886, 22.476], [6.132, 4.886, 22.476], [4.654, 7.097, 22.476], [3.176, 9.307, 22.476], [1.88, 7.097, 22.476], [5.95, 9.307, 22.476]]}, "run_times": ["search of a film's placings with PET-MAD (52 atoms): 62 s on 16 vCPUs (AMD EPYC).", "r²SCAN+rVV10 relaxation of a slab, 5 runs (24 to 52 atoms): 33 to 165 s each on 16 vCPUs (AMD EPYC).", "r²SCAN+rVV10 levels of a slab (52 atoms): 48 s on 16 vCPUs (Intel Xeon)."]}